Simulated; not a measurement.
{"formula": "S5I2O18", "space_group": "C2/c", "property": "relaxed structure and formation energy", "method": {"name": "r²SCAN+rVV10", "program": "dft", "known_error": "On layered crystals in our tests, it missed measured formation enthalpies by 0.08 eV per atom and volumes by 1.9% on average. Its competing phases and elements may have used any of our builds. Put on one zero, their energies agreed within 0.13 meV per atom in nine of ten, but about one magnetic run in fifty ended in another state."}, "notes": ["A learned potential took the relaxation's first steps, and DFT finished it. No distortion of lower symmetry was looked for, except any that an order of spins or orbitals brings, so the crystal may be unstable against one.", "The values with spin–orbit coupling rest on a further run, with no atom moved. All the others leave it out.", "The hull is built from a list of measured and predicted phases of these elements, in the same method. Most of those were relaxed by a learned potential and then loosely by DFT, which in a few left the potential's cell as it was.", "A label such as S1 counts that element's sites, in the structure's order.", "Our list of phases has no other structure of this formula, so none was compared.", "The gap in r²SCAN+rVV10 is typically 20 to 30% too narrow, by our tests."], "structure": {"cell": {"a": 28.927, "b": 5.513, "c": 9.056, "beta": 103.72}, "sites": [["S", "4e", 0, 0.183, 0.25], ["S", "8f", 0.0821, 0.1098, 0.7781], ["S", "8f", 0.2098, 0.456, 0.8271], ["I", "8f", 0.1434, 0.2993, 0.5095], ["O", "8f", 0.0303, 0.3059, 0.373], ["O", "8f", 0.0303, 0.0042, 0.6756], ["O", "8f", 0.0757, 0.1774, 0.9238], ["O", "8f", 0.0897, 0.3062, 0.6789], ["O", "8f", 0.1148, 0.0956, 0.2785], ["O", "8f", 0.1767, 0.4656, 0.1681], ["O", "8f", 0.1913, 0.2422, 0.88], ["O", "8f", 0.2006, 0.3147, 0.4232], ["O", "8f", 0.2418, 0.0232, 0.1789]], "relaxed_in": "r²SCAN+rVV10", "before_relaxation": {"source": "a calculated one from the Materials Project", "space_group": "C2/c", "cell": {"a": 29.727, "b": 5.797, "c": 9.293, "beta": 103.54}, "sites": [["S", "4e", 0, 0.1795, 0.25], ["S", "8f", 0.0821, 0.1008, 0.7793], ["S", "8f", 0.2082, 0.4529, 0.8257], ["I", "8f", 0.1438, 0.2996, 0.5098], ["O", "8f", 0.0288, 0.2962, 0.3723], ["O", "8f", 0.0307, 0.0003, 0.679], ["O", "8f", 0.0757, 0.1772, 0.9193], ["O", "8f", 0.0901, 0.2798, 0.6764], ["O", "8f", 0.1139, 0.1, 0.2853], ["O", "8f", 0.1763, 0.4736, 0.1676], ["O", "8f", 0.1904, 0.2484, 0.8782], ["O", "8f", 0.1986, 0.3232, 0.4183], ["O", "8f", 0.2443, 0.021, 0.1773]]}}, "values": {"formation_energy_eV_per_atom": -1.038, "energy_above_hull_meV_per_atom": 0, "cohesive_energy_eV_per_atom": 3.82, "band_gap_eV": 3.3, "gap_is_direct": false, "least_direct_gap_eV": 3.32, "density_g_per_cm3": 3.32, "volume_Å3_per_atom": 14.03, "magnetic_order": "none", "formation_energy_with_spin_orbit_eV_per_atom": -1.039, "band_gap_with_spin_orbit_eV": 3.26, "least_direct_gap_with_spin_orbit_eV": 3.26, "dimensions_of_bonding": 2, "is_polar": false, "nearest_neighbours_Å": {"S–O": 1.42, "I–O": 1.99}, "neighbours": {"S1": "4 O (2 at 1.42 and 2 at 1.60 Å, the nearest two 123° apart)", "S2": "4 O (3 at 1.42 to 1.47 and 1 at 1.67 Å)", "S3": "4 O (2 at 1.42 and 2 at 1.59 Å)", "I": "4 O (2 at 1.99 to 2.00 and 2 at 2.35 to 2.43 Å, the nearest two 87° apart)", "O1, O3, O7 and O9": "1 S at 1.42 Å", "O2": "2 S at 1.60 and 1.67 Å (120° apart)", "O4 and O5": "1 S at 1.46 to 1.47 Å and 1 I at 2.35 to 2.43 Å (S–O–I 117 to 126°)", "O6 and O8": "1 S at 1.59 Å and 1 I at 1.99 to 2.00 Å (S–O–I 121 to 124°)"}, "lowest_mixture_of_other_formulas": [{"formula": "S4I2O15", "space_group": "P1", "share_of_atoms": 0.84, "formation_energy_eV_per_atom": -1.007, "structure_is_from": "the Materials Project"}, {"formula": "SO3", "space_group": "P2_1/c", "share_of_atoms": 0.16, "formation_energy_eV_per_atom": -1.164, "structure_is_from": "the Materials Project"}], "energy_above_that_mixture_meV_per_atom": -6}, "notes_on_the_results": {"notes": ["Through its 4 O, S1 shares corners with 2 S (S–O–S 120°). Through its 4 O, S2 shares corners with 1 S (S–O–S 120°) and 2 I. Through its 4 O, S3 shares corners with 2 I. Through its 4 O, I shares corners with 4 S.", "The strongest bonds, judged by their lengths, form layers, and the shortest contact between those is O–O at 2.96 Å.", "The formation energy is relative to orthorhombic S₈, solid I₂ and O₂ molecules.", "The relaxed crystal is itself among the listed phases, one from the Materials Project, and the Materials Project or the COD lists a sample in its space group.", "No moments survive from a start with parallel spins.", "The band gap is indirect, from a point near k = (0.05, 0.01, 0.24) to Γ. At their nearest, the two edges' k-points lie 0.18 Å⁻¹ apart. The least direct gap lies at Γ. Here k is in the reciprocal axes of the conventional cell."]}, "run_times": {"relaxation_and_ground_state": ["The learned potential PET-MAD, first guess at the structure, which DFT may not use (50 atoms): 18 s on 4 vCPUs (AMD EPYC).", "r²SCAN+rVV10 single point, 2 runs (50 atoms, 15 k-points): 10 s and 17 s (spin-polarised) on 16 vCPUs (AMD EPYC).", "r²SCAN+rVV10 relaxation, 2 runs (50 atoms): 26 s (60 k-points, 2 steps) and 37 s (15 k-points, 14 steps) on 16 vCPUs (AMD EPYC).", "r²SCAN+rVV10 single point with band energies, 3 runs (50 atoms, 15 k-points): from 15 s (bands at 15 k-points) to 34 s (bands at 45 k-points) on 16 vCPUs (AMD EPYC), summing to 69 s.", "r²SCAN+rVV10+SOC single point with band energies (50 atoms, 15 k-points, bands at 11 k-points): 42 s on 16 vCPUs (AMD EPYC).", "Together these used 55 vCPU-minutes."]}}